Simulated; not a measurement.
{"material": "amorphous Si₅₀N₃₈H₁₂ at 2.346 g/cm³", "family": "covalent amorphous films", "design": {"base": "Si", "second": "H", "second_percent": 12, "third": "N", "third_percent": 38, "fourth": null, "fourth_percent": 0, "packing": 87}, "nominal_atomic_percent": {"H": 12.0, "N": 38.0, "Si": 50.0}, "method": "One cell of this glass, which learned potentials quenched from the melt and DFT then relaxed. One cell's values scatter about the glass's. Springs hindered gas molecules from forming while it was hot, and where there is Si they also hinder any O from bonding to C or H. The density is an input. So fast a quench leaves far more dangling bonds than a real film has, and the composition may really crystallise or unmix. VASP then calculated the cells in r²SCAN+rVV10 at one k-point, without spin. A cell counts as relaxed if no force is over 0.15 eV/Å. A learned potential proposes how the ions follow a strain or a field, and directions in which it slides are pinned. That can leave one cell's modulus a fifth too high. The moduli are Voigt's averages, an upper bound. Neighbours are counted within 0.4 Å of the sum of their covalent radii but not across four-membered rings, and their means are over the atoms other than hydrogen. The mean bond length averages each kind of bond's median, and leaves out bonds to hydrogen. The formation energy is from the elements' crystals and molecules, whose runs had their own cutoff and k-meshes, with no correction. The electrons' responses are plain r²SCAN's. The spectrum is of independent electrons on a finer mesh, with the empty bands raised by HSE06's shift. The index is at 633 nm, from ε∞ in a finite field, with that spectrum's dispersion. A defect's absorption can pull a cell's index below √ε∞.", "check_against_measurements": {"summary": "Against measurements on deposited films, at their measured densities, this method's mean error, and its root-mean-square error in a change, were: Young's modulus 15% high and 31% (9 cases, and 4 with no value); index 31% high and 76% (10 cases, and 7 with no value); dielectric constant κ 4% low and 23% (13 cases, and 1 with no value). Over amorphous materials of all sorts, they were 1% high and 2% for 50 bond lengths, and 1% high and 13% for 53 coordination numbers. The index did no better than predicting no change. No formation energy or thermal conductivity was compared.", "properties": {"Young's modulus": {"bar": "missed, with an error in a change of 31%, against a bar of 22% and 143% for predicting no change", "least_change_taken_as_resolved": "37%"}, "dielectric constant κ": {"bar": "missed, with an error in a change of 23%, against a bar of 15% and 40% for predicting no change", "least_change_taken_as_resolved": "27%"}, "mean bond length": {"bar": "missed, with an error in a change of 2.7% among films, against a bar of 2% and 22% for predicting no change", "least_change_taken_as_resolved": "4%"}, "mean coordination number": {"bar": "missed, with an error in a change of 13% (15% among films), against a bar of 10% and 69% for predicting no change", "least_change_taken_as_resolved": "17%"}}, "failed": {"refractive index": "an error in a change of 76%, against a bar of 3.5% and 18% for predicting no change"}}, "atoms_in_the_cell": {"H": 13, "N": 41, "Si": 54}, "density_g_per_cm3": 2.346, "youngs_modulus_gpa": 125.546, "mean_coordination": 3.505, "mean_bond_length_angstrom": 1.89, "formation_energy_ev_per_atom": -0.59, "pressure_gpa": -0.469, "bulk_modulus_gpa": 86.301, "shear_modulus_gpa": 49.917, "hse06_gap_between_levels_at_gamma_ev": 0.656, "failures": ["It gave no response to a field. Its ε∞ was very uneven or far too large, as a level in the gap can make it, and is left out."], "structure_from_the_learned_potential": {"cubic_cell_side_angstrom": 11.42, "positions_angstrom": {"H": [[3.038, 5.527, 0.193], [2.623, 7.658, 5.48], [9.708, 9.362, 1.911], [2.57, 1.644, 9.473], [1.29, 5.515, 1.833], [8.648, 4.383, 8.551], [5.449, 5.031, 5.904], [3.135, 6.956, 1.016], [5.039, 7.128, 4.708], [9.121, 11.14, 0.473], [5.745, 6.655, 6.812], [2.776, 1.458, 4.711], [5.102, 1.883, 7.401]], "N": [[2.779, 11.197, 11.274], [5.014, 0.791, 9.85], [10.231, 5.536, 6.501], [10.202, 4.821, 1.798], [5.768, 9.121, 6.287], [9.97, 2.838, 4.739], [6.357, 5.271, 9.453], [4.495, 9.205, 10.28], [10.821, 7.716, 8.762], [2.795, 8.707, 2.947], [8.175, 2.875, 2.298], [8.686, 6.703, 9.83], [11.273, 10.768, 8.729], [1.445, 0.816, 6.951], [8.869, 9.402, 8.65], [8.9, 0.593, 9.585], [5.182, 10.862, 0.996], [2.877, 10.597, 8.639], [6.956, 10.282, 10.441], [10.862, 4.888, 9.175], [6.579, 8.129, 8.72], [7.084, 2.493, 9.078], [0.462, 3.688, 6.607], [1.266, 9.088, 7.199], [3.822, 7.799, 8.042], [1.517, 6.194, 7.782], [7.1, 1.408, 0.256], [8.262, 1.055, 4.59], [10.159, 1.308, 6.999], [11.364, 6.579, 11.285], [9.316, 3.113, 10.974], [6.8, 11.358, 7.804], [7.628, 5.112, 0.661], [7.32, 3.775, 4.793], [10.8, 9.266, 10.985], [6.501, 7.534, 11.363], [1.809, 8.22, 9.824], [6.078, 0.943, 3.015], [11.308, 2.15, 9.038], [2.717, 10.293, 5.206], [0.56, 3.736, 11.41]], "Si": [[3.782, 8.122, 1.649], [8.268, 7.762, 8.464], [0.291, 2.122, 7.292], [0.115, 5.087, 7.599], [0.719, 8.167, 11.326], [7.39, 8.962, 3.314], [2.08, 2.952, 0.135], [5.504, 8.543, 4.619], [10.379, 6.418, 9.861], [6.142, 8.772, 10.245], [7.863, 10.712, 9.067], [1.019, 7.79, 8.294], [6.133, 7.664, 1.661], [7.213, 4.108, 8.466], [8.133, 1.968, 10.382], [8.392, 2.698, 4.023], [9.999, 5.552, 3.407], [3.176, 6.202, 8.405], [11.329, 11.291, 4.211], [4.566, 0.224, 2.435], [10.296, 0.774, 8.648], [3.895, 9.93, 0.3], [4.727, 4.562, 9.182], [6.638, 2.145, 1.801], [0.563, 11.292, 2.007], [3.736, 9.862, 3.871], [10.446, 9.367, 9.311], [7.738, 5.316, 4.005], [5.453, 7.91, 7.477], [9.832, 1.18, 5.332], [6.485, 5.412, 2.024], [5.936, 1.355, 8.485], [7.045, 11.382, 4.099], [3.88, 4.317, 11.372], [10.85, 3.415, 10.112], [0.209, 5.206, 0.896], [11.287, 8.931, 4.166], [3.236, 8.985, 9.188], [1.749, 8.843, 5.562], [10.237, 10.279, 0.858], [6.846, 4.647, 6.207], [9.28, 7.728, 4.274], [6.209, 10.753, 6.322], [6.055, 0.155, 11.143], [1.347, 10.723, 7.862], [10.688, 4.274, 5.321], [2.469, 0.903, 1.185], [8.792, 6.541, 6.336], [8.867, 3.962, 1.079], [7.286, 6.105, 10.698], [1.888, 0.412, 5.286], [3.333, 0.411, 9.763], [4.853, 3.713, 2.01], [1.208, 9.006, 2.214]]}}, "structure_relaxed_by_dft": {"cubic_cell_side_angstrom": 11.42, "positions_angstrom": {"H": [[3.119, 5.536, 0.086], [2.546, 7.624, 5.46], [9.607, 9.496, 1.941], [2.604, 1.654, 9.422], [1.284, 5.515, 1.916], [8.754, 4.324, 8.632], [5.605, 5.128, 6.021], [3.065, 6.902, 1.038], [4.883, 7.154, 4.78], [9.171, 11.253, 0.431], [5.682, 6.67, 6.799], [2.775, 1.444, 4.711], [5.074, 1.853, 7.429]], "N": [[2.793, 11.203, 11.301], [5.026, 0.78, 9.892], [10.279, 5.54, 6.544], [10.181, 4.825, 1.783], [5.742, 9.157, 6.284], [9.938, 2.878, 4.776], [6.392, 5.264, 9.343], [4.503, 9.202, 10.288], [10.837, 7.713, 8.808], [2.805, 8.715, 2.926], [8.146, 2.867, 2.282], [8.702, 6.689, 9.842], [11.28, 10.758, 8.744], [1.457, 0.796, 6.955], [8.887, 9.388, 8.671], [8.906, 0.573, 9.583], [5.179, 10.82, 1.022], [2.88, 10.594, 8.667], [6.97, 10.256, 10.455], [10.915, 4.876, 9.225], [6.598, 8.137, 8.699], [7.108, 2.483, 9.113], [0.487, 3.679, 6.625], [1.266, 9.082, 7.217], [3.823, 7.812, 8.062], [1.541, 6.198, 7.812], [7.125, 1.364, 0.257], [8.209, 1.135, 4.619], [10.174, 1.307, 7.009], [11.383, 6.584, 11.324], [9.362, 3.072, 10.999], [6.783, 11.354, 7.841], [7.577, 5.022, 0.571], [7.306, 3.891, 4.737], [10.796, 9.281, 11.026], [6.492, 7.491, 11.325], [1.804, 8.245, 9.866], [6.04, 0.979, 3.002], [11.332, 2.136, 9.056], [2.692, 10.27, 5.189], [0.611, 3.732, 0.048]], "Si": [[3.757, 8.071, 1.62], [8.294, 7.745, 8.456], [0.319, 2.116, 7.309], [0.135, 5.078, 7.63], [0.725, 8.184, 11.357], [7.36, 8.761, 3.343], [2.181, 3.017, 0.212], [5.482, 8.517, 4.655], [10.398, 6.411, 9.893], [6.15, 8.756, 10.23], [7.86, 10.688, 9.059], [1.03, 7.79, 8.332], [6.1, 7.576, 1.626], [7.321, 4.065, 8.448], [8.165, 1.945, 10.395], [8.366, 2.783, 4.023], [9.951, 5.531, 3.404], [3.229, 6.185, 8.268], [11.306, 11.335, 4.219], [4.553, 0.21, 2.451], [10.304, 0.764, 8.66], [3.89, 9.908, 0.307], [4.772, 4.565, 8.928], [6.631, 2.124, 1.765], [0.568, 11.322, 2.021], [3.743, 9.855, 3.873], [10.452, 9.366, 9.345], [7.625, 5.42, 3.837], [5.456, 7.934, 7.466], [9.793, 1.223, 5.344], [6.393, 5.306, 1.904], [5.934, 1.36, 8.521], [6.981, 0.033, 4.162], [3.905, 4.347, 11.06], [10.906, 3.393, 10.156], [0.222, 5.208, 0.934], [11.233, 8.973, 4.194], [3.235, 8.984, 9.207], [1.706, 8.836, 5.567], [10.221, 10.334, 0.863], [7.004, 4.706, 6.222], [9.265, 7.648, 4.283], [6.024, 10.849, 6.367], [6.058, 0.112, 11.162], [1.355, 10.718, 7.885], [10.712, 4.3, 5.333], [2.505, 0.915, 1.217], [8.806, 6.515, 6.388], [8.856, 3.945, 1.068], [7.273, 6.07, 10.635], [1.886, 0.4, 5.294], [3.34, 0.419, 9.777], [4.735, 3.65, 1.713], [1.196, 9.043, 2.249]]}}, "run_times": ["melt and quenches on learned NEPs in LAMMPS, and an anneal on PET-MAD-S 1.6, 6 runs (108 atoms): 5,498 to 7,495 s each on 4 vCPUs (AMD EPYC).", "r²SCAN+rVV10 relaxation in VASP, 6 runs (108 atoms): 571 to 937 s each on 16 vCPUs (AMD EPYC).", "r²SCAN response to a field in VASP, 4 runs (108 atoms): 773 to 3,025 s each on 16 vCPUs (AMD EPYC, Intel Xeon).", "r²SCAN response to a field in VASP (again, by damped steps, as the Born charges had missed their sum rule), 4 runs (108 atoms): 2,903 to 6,522 s each on 16 vCPUs (AMD EPYC).", "r²SCAN+rVV10 force constants in VASP, 4 runs (108 atoms): 660 to 819 s each on 16 vCPUs (AMD EPYC).", "r²SCAN+rVV10 elastic constants in VASP, 6 runs (108 atoms): 710 to 1,571 s each on 16 vCPUs (AMD EPYC, Intel Xeon).", "HSE06 levels in VASP, 4 runs (108 atoms): 100 to 161 s each on 16 vCPUs (AMD EPYC, Intel Xeon).", "r²SCAN optical spectrum in VASP, 4 runs (108 atoms): 405 to 542 s each on 16 vCPUs (AMD EPYC, Intel Xeon)."]}